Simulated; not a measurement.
{"formula": "C24H14N2", "space_group": "P2_1", "property": "effective masses", "method": {"name": "r²SCAN+rVV10 without spin–orbit coupling or phonons, as the bare bands' conductivity masses, averaged over each edge's carriers at 300 K", "program": "The DFT code and BoltzTraP2 26.3.1"}, "notes": ["A carrier's mass is the harmonic mean over directions.", "The distance to the next band is the least at one k-point, among the states within 0.1 eV of the edge.", "A density-of-states mass gives the effective density of states at 300 K, and can lie under the conductivity mass where a band isn't parabolic.", "Values are capped at 50 mₑ. A heavier mass is only rough, and the interpolation's noise can make it far too light.", "Coordinates of k are in the reciprocal axes of the conventional cell.", "The remaining notes are on the crystal's structure and ground state.", "In a crystal of molecules, the gap in r²SCAN+rVV10 was typically 35 to 45% narrower than by G₀W₀ in our tests."], "values": {"electron_mass_mₑ": 8.2, "electron_masses_by_direction_mₑ": {"along b": 4.4, "along a": 7.9, "normal to the ab plane": "over 50"}, "electron_density_of_states_mass_mₑ": 8.3, "effective_density_of_conduction_states_at_300_K_per_cm3": 6e+20, "conduction_bottom_at": "zone-boundary point k = (0.5, 0.5, −0.5)", "distance_to_the_next_conduction_band_eV": 0.0, "hole_mass_mₑ": 14, "hole_masses_by_direction_mₑ": {"at 14° from [101]": 11, "along b": 12, "at 9° from [10−1]": 24}, "hole_density_of_states_mass_mₑ": 6.5, "effective_density_of_valence_states_at_300_K_per_cm3": 4.2e+20, "valence_top_at": "zone-boundary point k = (0.5, 0, −0.5)", "distance_to_the_next_valence_band_eV": 0.0}, "structure": {"cell": {"a": 9.665, "b": 5.789, "c": 14.508, "beta": 92.24}, "sites": [["C", "2a", 0.0001, 0, 0.0678], ["C", "2a", 0.0642, 0.891, 0.1262], ["C", "2a", 0.079, 0.5683, 0.5766], ["C", "2a", 0.0762, 0.5528, 0.226], ["C", "2a", 0.1006, 0.3538, 0.6177], ["C", "2a", 0.1355, 0.7536, 0.1932], ["C", "2a", 0.1441, 0.4163, 0.2927], ["C", "2a", 0.1828, 0.735, 0.5825], ["C", "2a", 0.2268, 0.3033, 0.6622], ["C", "2a", 0.2668, 0.9041, 0.9015], ["C", "2a", 0.2735, 0.4767, 0.3303], ["C", "2a", 0.2718, 0.8143, 0.2265], ["C", "2a", 0.3073, 0.6881, 0.6296], ["C", "2a", 0.3241, 0.7278, 0.8505], ["C", "2a", 0.331, 0.47, 0.6682], ["C", "2a", 0.3371, 0.3429, 0.4015], ["C", "2a", 0.3405, 0.676, 0.295], ["C", "2a", 0.3486, 0.0831, 0.9371], ["C", "2a", 0.3882, 0.2284, 0.4636], ["C", "2a", 0.4516, 0.4046, 0.1264], ["C", "2a", 0.4662, 0.7276, 0.8349], ["C", "2a", 0.4654, 0.0412, 0.2159], ["C", "2a", 0.4682, 0.4102, 0.7104], ["C", "2a", 0.4904, 0.082, 0.9234], ["H", "2a", 0.019, 0.1074, 0.4589], ["H", "2a", 0.0262, 0.0031, 0.7997], ["H", "2a", 0.0189, 0.2254, 0.6148], ["H", "2a", 0.0525, 0.5988, 0.9847], ["H", "2a", 0.0942, 0.2613, 0.3166], ["H", "2a", 0.1673, 0.9025, 0.5504], ["H", "2a", 0.1575, 0.9008, 0.9153], ["H", "2a", 0.2453, 0.1353, 0.6935], ["H", "2a", 0.2584, 0.5884, 0.825], ["H", "2a", 0.3025, 0.2194, 0.9768], ["H", "2a", 0.341, 0.3985, 0.1359], ["H", "2a", 0.3876, 0.8186, 0.6348], ["H", "2a", 0.4383, 0.1375, 0.5198], ["H", "2a", 0.4445, 0.7186, 0.0478], ["N", "2a", 0.3367, 0.994, 0.1883], ["N", "2a", 0.4701, 0.7307, 0.3259]], "relaxed_in": "r²SCAN+rVV10", "starting_structure": "a measured one from the Crystallography Open Database"}, "ground_state": {"method": "r²SCAN+rVV10", "program": "dft", "energy_above_hull_meV_per_atom": 302, "magnetic_order": "none"}, "notes_on_the_results": {"notes": ["Electrons, whose edge lies at the zone-boundary point k = (0.5, 0.5, −0.5): 4.38 mₑ along b, 7.94 along a and 76 normal to the ab plane, with a harmonic mean of 8.17. Their density-of-states mass, with all bands and valleys, is 8.34 mₑ. Two bands meet at the edge, to within 5 meV.", "The remaining notes are on the crystal's structure and ground state.", "Its volume ends 5% smaller than in the measured structure from which it began. The calculation leaves out thermal and zero-point expansion."], "on_the_method": {"known_error": "We have no test on crystals of molecules or on bands as narrow as its electrons' and holes', whose masses depend strongly on the functional, and whose real carriers often hop as small polarons."}}, "run_times": {"this_property": ["r²SCAN+rVV10 single point with band energies, 6 runs (80 atoms, 12 k-points): from 21 s (bands at 1 k-point) to 4.0 min (bands at 320 k-points) on 16 vCPUs (Intel Xeon), summing to 12 min.", "BoltzTraP2, band interpolation and Boltzmann transport (80 atoms, 6 bands, 161 irreducible k-points): 3 s on 4 vCPUs (AMD EPYC).", "Together these used 3.1 vCPU-hours."]}}